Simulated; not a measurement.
{"formula": "Sr2Si5N8", "space_group": "Pmn2_1", "property": "relaxed structure and ground state", "method": {"name": "rev-vdW-DF2", "program": "VASP 6.6.1", "in_general": "The crystal is relaxed with density functional theory in VASP, a plane-wave PAW code, using rev-vdW-DF2, a nonlocal van der Waals functional, with spin. DFT starts from a learned potential's guess (PET-MAD or PET-OMat) where that lies near the starting structure, and from the starting structure too where the guess goes far. A few collinear magnetic orders are tried wherever a moment survives, and the relaxation keeps the starting symmetry unless such an order lowers it. All this is at 0 K, for perfectly ordered crystals, without zero-point energy, spin–orbit coupling or a Hubbard U. VASP gives the energies, forces and stresses, and our own optimiser moves the atoms and the cell, with the stress corrected for the finite cutoff."}, "structure": {"cell": {"a": 5.727, "b": 6.842, "c": 9.371}, "sites": [["Sr", "2a", 0, 0.1172, 0], ["Sr", "2a", 0, 0.1289, 0.3674], ["Si", "2a", 0, 0.5804, 0.9067], ["Si", "2a", 0, 0.5986, 0.4655], ["Si", "2a", 0, 0.9455, 0.6902], ["Si", "4b", 0.2478, 0.6672, 0.1846], ["N", "2a", 0, 0.4135, 0.594], ["N", "2a", 0, 0.5716, 0.0961], ["N", "2a", 0, 0.8113, 0.8471], ["N", "2a", 0, 0.8273, 0.5283], ["N", "4b", 0.2495, 0.0861, 0.6958], ["N", "4b", 0.2493, 0.5556, 0.3564]], "relaxed_in": "rev-vdW-DF2", "starting_structure": "a calculated one from the Materials Project", "before_relaxation": {"space_group": "Pmn2_1", "cell": {"a": 5.708, "b": 6.839, "c": 9.331}, "sites": [["Sr", "2a", 0, 0.1175, 0], ["Sr", "2a", 0, 0.1288, 0.3683], ["Si", "2a", 0, 0.5801, 0.907], ["Si", "2a", 0, 0.5981, 0.4662], ["Si", "2a", 0, 0.9453, 0.6907], ["Si", "4b", 0.2483, 0.6672, 0.1852], ["N", "2a", 0, 0.4141, 0.5949], ["N", "2a", 0, 0.5747, 0.0964], ["N", "2a", 0, 0.8091, 0.8459], ["N", "2a", 0, 0.8251, 0.5301], ["N", "4b", 0.247, 0.0873, 0.6963], ["N", "4b", 0.2494, 0.5559, 0.3571]]}}, "values": {"volume_Å3_per_atom": 12.24, "density_g_per_cm3": 3.87, "formation_energy_eV_per_atom": -1.314, "band_gap_eV": 3.13, "least_direct_gap_eV": 3.17, "magnetic_order": "none"}, "notes_on_the_results": {"notes": ["Relaxed Sr₂Si₅N₈: space group Pmn2_1, 30 atoms in the primitive cell, 12.24 Å³ per atom, 3.87 g/cm³", "Neighbours: Sr1 has 10 N at 2.54 to 3.24 Å and 1 Si at 3.13 Å [1 more N at 3.84 Å]. Sr2 has 8 N (6 at 2.56 to 2.90 and 2 at 3.25 Å) [2 more N at 3.41 Å]. Si1, Si2 and Si4 have 4 N at 1.67 to 1.78 Å [SiN₄ tetrahedron, angles 104 to 116°]. Si3 has 4 N (3 at 1.72 and 1 at 1.73 Å) [SiN₄ tetrahedron, angles 106 to 120°]. N1 has 3 Si (1 at 1.75 and 2 at 1.76 Å) and 1 Sr at 2.88 Å. N2 has 3 Si (2 at 1.77 and 1 at 1.78 Å) and 1 Sr at 3.24 Å. N3 and N4 have 2 Si at 1.67 to 1.73 Å (139 to 141° apart) and 3 Sr (1 at 2.54 to 2.56 and 2 at 2.90 Å). N5 has 2 Si at 1.69 and 1.72 Å (124° apart) and 3 Sr (1 at 2.61, 1 at 2.71 and 1 at 3.20 Å). N6 has 3 Si (1 at 1.77 and 2 at 1.78 Å) and 2 Sr at 2.98 and 3.25 Å. The shortest Si–Si distance is 2.84 Å and Sr–Sr 3.44 Å.", "Formation energy: −1.314 eV per atom, from fcc Sr (space group Fm-3m), Si (space group Fd-3m) and N₂ molecules.", "Magnetism: no moments survive from a start with parallel spins.", "Band gap (rev-vdW-DF2): 3.13 eV, indirect, from a point near k = (0.01, 0.21, 0.02) to Γ. At their nearest, the two edges' k-points lie 0.19 Å⁻¹ apart. The least direct gap is 3.17 eV, at Γ. Here k is in the reciprocal axes of the conventional cell."]}, "run_times": {"this_calculation": ["VASP, rev-vdW-DF2 single point, 2 runs (30 atoms): 2.7 min (18 k-points, spin-polarised, light settings) and 3.5 min (72 k-points) on 32 vCPUs (AMD EPYC).", "The learned potential PET-OMat, finite-difference Hessian to precondition DFT's relaxation (30 atoms): 19 s on 4 vCPUs (AMD EPYC).", "VASP, rev-vdW-DF2 relaxation (30 atoms, 18 k-points, 3 steps): 3.3 min on 32 vCPUs (Intel Xeon).", "VASP, rev-vdW-DF2 single point with band energies (30 atoms, 36 k-points, bands at 101 k-points): 5.6 min on 32 vCPUs (AMD EPYC).", "Together these used 8.1 vCPU-hours."]}}